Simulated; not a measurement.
{"formula": "YSbO4", "space_group": "C2/c", "property": "infrared spectrum", "method": {"name": "r²SCAN, from the harmonic vibrations at Γ and the Born charges", "program": "dft", "known_error": "In our tests of r²SCAN on 200 measured infrared and Raman lines of 41 crystals, half of the frequencies were within 1.6% and nine in ten within 7%, soft ones worst, but no intensity was compared with a measurement."}, "notes": ["By symmetry, the optical modes are 8Ag + 10Bg, seen in Raman spectra alone; and 7Au + 8Bu, seen in infrared spectra alone.", "Only a few kinds of bond are examined in naming a mode's motion, so it may also stretch others.", "The lines are at their harmonic, transverse frequencies. Stability away from Γ wasn't calculated. Intensities are areas, averaged over directions and for a mole of the formula as it's written. A relative one has the largest as 100, and is null where symmetry forbids the line. Brackets give the direction of the field that is absorbed. Only the main shares of the kinetic energy are given.", "The values leave out spin–orbit coupling.", "The remaining notes are on the crystal's structure and ground state.", "The gap in r²SCAN is typically 20 to 30% too narrow, by our tests."], "caution": "Some of these results are doubtful; see the notes after them.", "values": {"infrared_active_lines": 15, "strongest_line_cm-1": 531, "its_intensity_km_per_mol": 763, "total_intensity_km_per_mol": 4567, "highest_polar_longitudinal_frequency_cm-1": 765, "lines": [{"frequency_cm-1": 133, "symmetry": "Bg", "relative_intensity": null, "raman_active": true, "kinetic_energy": "Y 52%, Sb 41%"}, {"frequency_cm-1": 139, "symmetry": "Ag", "relative_intensity": null, "raman_active": true, "kinetic_energy": "Sb 43%, Y 40%, O 17%"}, {"frequency_cm-1": 169, "symmetry": "Bg", "relative_intensity": null, "raman_active": true, "kinetic_energy": "Y 59%, Sb 39%"}, {"frequency_cm-1": 175, "symmetry": "Bu (⊥ b)", "relative_intensity": 34, "raman_active": false, "kinetic_energy": "O 68%, Y 29%"}, {"frequency_cm-1": 180, "symmetry": "Au (∥ b)", "relative_intensity": 9, "raman_active": false, "kinetic_energy": "Y 63%, Sb 29%"}, {"frequency_cm-1": 194, "symmetry": "Bu (⊥ b)", "relative_intensity": 5, "raman_active": false, "kinetic_energy": "Sb 39%, Y 35%, O 27%"}, {"frequency_cm-1": 218, "symmetry": "Bg", "relative_intensity": null, "raman_active": true, "kinetic_energy": "Y 61%, Sb 24%"}, {"frequency_cm-1": 226, "symmetry": "Ag", "relative_intensity": null, "raman_active": true, "kinetic_energy": "O 83%, Sb 16%"}, {"frequency_cm-1": 228, "symmetry": "Bu (⊥ b)", "relative_intensity": 65, "raman_active": false, "kinetic_energy": "O 60%, Y 37%"}, {"frequency_cm-1": 247, "symmetry": "Ag", "relative_intensity": null, "raman_active": true, "kinetic_energy": "Y 55%, O 29%, Sb 16%"}, {"frequency_cm-1": 263, "symmetry": "Au (∥ b)", "relative_intensity": 21, "raman_active": false, "kinetic_energy": "O 91%"}, {"frequency_cm-1": 269, "symmetry": "Bg", "relative_intensity": null, "raman_active": true, "kinetic_energy": "Sb 63%, O 23%"}, {"frequency_cm-1": 289, "symmetry": "Bu (⊥ b)", "relative_intensity": 28, "raman_active": false, "kinetic_energy": "O 40%, Sb 35%, Y 24%"}, {"frequency_cm-1": 311, "symmetry": "Au (∥ b)", "relative_intensity": 30, "raman_active": false, "kinetic_energy": "O 96%", "motion": "stretches Sb–O"}, {"frequency_cm-1": 329, "symmetry": "Ag", "relative_intensity": null, "raman_active": true, "kinetic_energy": "O 92%"}, {"frequency_cm-1": 331, "symmetry": "Bg", "relative_intensity": null, "raman_active": true, "kinetic_energy": "O 85%"}, {"frequency_cm-1": 361, "symmetry": "Ag", "relative_intensity": null, "raman_active": true, "kinetic_energy": "O 92%"}, {"frequency_cm-1": 361, "symmetry": "Bg", "relative_intensity": null, "raman_active": true, "kinetic_energy": "O 81%"}, {"frequency_cm-1": 385, "symmetry": "Bu (⊥ b)", "relative_intensity": 81, "raman_active": false, "kinetic_energy": "O 89%"}, {"frequency_cm-1": 413, "symmetry": "Bu (⊥ b)", "relative_intensity": 13, "raman_active": false, "kinetic_energy": "O 97%"}, {"frequency_cm-1": 413, "symmetry": "Au (∥ b)", "relative_intensity": 95, "raman_active": false, "kinetic_energy": "O 87%"}, {"frequency_cm-1": 425, "symmetry": "Bg", "relative_intensity": null, "raman_active": true, "kinetic_energy": "O 98%"}, {"frequency_cm-1": 493, "symmetry": "Bg", "relative_intensity": null, "raman_active": true, "kinetic_energy": "O 99%", "motion": "stretches Sb–O"}, {"frequency_cm-1": 510, "symmetry": "Ag", "relative_intensity": null, "raman_active": true, "kinetic_energy": "O 95%"}, {"frequency_cm-1": 531, "symmetry": "Bu (⊥ b)", "relative_intensity": 100, "raman_active": false, "kinetic_energy": "O 81%, Sb 18%", "motion": "stretches Sb–O"}, {"frequency_cm-1": 557, "symmetry": "Au (∥ b)", "relative_intensity": 0, "raman_active": false, "kinetic_energy": "O 99%"}, {"frequency_cm-1": 605, "symmetry": "Ag", "relative_intensity": null, "raman_active": true, "kinetic_energy": "O 97%", "motion": "stretches Sb–O"}, {"frequency_cm-1": 634, "symmetry": "Au (∥ b)", "relative_intensity": 15, "raman_active": false, "kinetic_energy": "O 98%", "motion": "stretches Sb–O"}, {"frequency_cm-1": 658, "symmetry": "Bu (⊥ b)", "relative_intensity": 81, "raman_active": false, "kinetic_energy": "O 91%", "motion": "stretches Sb–O"}, {"frequency_cm-1": 664, "symmetry": "Bg", "relative_intensity": null, "raman_active": true, "kinetic_energy": "O 97%", "motion": "stretches Sb–O"}, {"frequency_cm-1": 699, "symmetry": "Bg", "relative_intensity": null, "raman_active": true, "kinetic_energy": "O 93%", "motion": "stretches Sb–O"}, {"frequency_cm-1": 708, "symmetry": "Au (∥ b)", "relative_intensity": 21, "raman_active": false, "kinetic_energy": "O 98%", "motion": "stretches Sb–O"}, {"frequency_cm-1": 744, "symmetry": "Ag", "relative_intensity": null, "raman_active": true, "kinetic_energy": "O 95%", "motion": "stretches Sb–O"}]}, "structure": {"cell": {"a": 6.941, "b": 10.93, "c": 5.039, "beta": 128.88}, "sites": [["Y", "4e", 0, 0.1414, 0.25], ["Sb", "4e", 0, 0.593, 0.25], ["O", "8f", 0.1591, 0.2901, 0.6628], ["O", "8f", 0.2316, 0.4682, 0.2291]], "relaxed_in": "r²SCAN", "starting_structure": "a calculated one from the Open Quantum Materials Database"}, "ground_state": {"method": "r²SCAN", "program": "dft", "energy_above_hull_meV_per_atom": 41, "magnetic_order": "none"}, "notes_on_the_results": {"notes": ["The second strongest line, at 413 cm⁻¹, is 95% as strong as the strongest, so a small error could make them change places.", "The Born charges, as means over directions and each element's atoms, are 3.94 for Y, 4.65 for Sb and −2.15 for O. A line's dipole needn't follow from the mean Born charges, since their principal values run from −2.80 to −1.46 for O.", "The remaining notes are on the crystal's structure and ground state.", "The crystal lies 41 meV per atom above another structure of this formula, one from the Materials Project in space group P-1."]}, "run_times": {"this_property": ["r²SCAN DFPT Γ-point phonons, permittivity and Born charges with their ground state (12 atoms, 75 k-points, further k-points of its own for the field's response): 33 s on 16 vCPUs (Intel Xeon)."]}}